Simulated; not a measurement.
{"formula": "GdY2Mg3Pd2Ag", "space_group": "Amm2", "property": "Mössbauer parameters", "of": {"nucleus": "155Gd"}, "method": {"name": "r²SCAN", "program": "dft", "known_error": "In our tests its isomer shifts missed 17 measured ones by 0.02 mm/s on average, of a range of 0.7."}, "notes": ["The parameters are for atoms at rest. Velocities are for the γ ray of 86.5 keV. The coupling is eQVzz, for the ground level's tabulated quadrupole moment Q of +1270 mb (Stone, IAEA, INDC(NDS)-0833, 2021).", "The isomer shift is against a source in SmPd₃, from the density at the nucleus by a straight line that is fitted to the measured shifts of 17 sites. Thirteen of those sites are in closely related silicides, and none is in an oxide. In our tests on three metals, Vzz was 0.4 to 1.6 times the measured one.", "Spin–orbit coupling is left out, which can move the gradients at and beside Gd. In our tests it moved some heavy elements' by next to nothing, and Bi's in Bi₂Se₃ by over half.", "The gradients are those of the magnetic state, whose order, uneven filling of the orbitals or slight distortion can give a site a gradient or an asymmetry that the structure's symmetry forbids.", "The remaining notes are on the crystal's structure and ground state.", "r²SCAN can choose the wrong magnetic order in a metal."], "structure": {"cell": {"a": 4.049, "b": 13.093, "c": 7.572}, "sites": [["Gd", "2a", 0, 0, 0], ["Y", "4d", 0, 0.2088, 0.3703], ["Mg", "2b", 0.5, 0, 0.3325], ["Mg", "4e", 0.5, 0.1249, 0.7041], ["Pd", "4e", 0.5, 0.1674, 0.0803], ["Ag", "2a", 0, 0, 0.5796]], "relaxed_in": "r²SCAN", "starting_structure": "a calculated one from the Open Quantum Materials Database"}, "values": {"sites": {"Gd": {"isomer_shift_mm_per_s": 0.22, "quadrupole_coupling_mm_per_s": 2.07, "Vzz_1e21_V_per_m2": 4.7, "asymmetry": 0.49, "Vzz_axis": "along c (towards a neighbouring Ag)"}}}, "ground_state": {"method": "r²SCAN", "program": "dft", "energy_above_hull_meV_per_atom": 3, "magnetic_order": "antiferromagnetic"}, "notes_on_the_results": {"notes": ["No hyperfine field is given, since in our tests at Eu and Gd its contact part was 3 to 8 times the whole measured field."]}, "run_times": {"this_property": ["r²SCAN single point with electric field gradients, 2 runs (18 atoms, spin-polarised): 4.1 min (240 k-points) and 6.3 min (576 k-points) on 16 vCPUs (Intel Xeon)."]}}